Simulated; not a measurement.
{"property": "core-level binding energies and their shifts (XPS)", "surface": "bare Ta(110)", "species": "EtOH (ethanol), after a reaction on the surface. It is split into C2H5O (bonded to the surface's Ta) and H (bonded to the surface's Ta). Within the adsorbate 1 O–H bond opened.", "structure_from": "r²SCAN+rVV10 in our DFT code relaxed it, after a search with a learned potential. That search was for the whole adsorbate and met this product on the way, so other products may lie lower, and the barrier to it wasn't calculated. In that functional it lies at -3.86 eV from the clean slab and the free adsorbate.", "series": ["Core levels of the products of the adsorption of water and the alcohols, ROH, on bare Ta(110), changing the group R", "Core levels of the products of the adsorption of ethyl compounds, EtX, on bare Ta(110), changing the head group X", "Core levels of the products of the adsorption of EtOH on the close-packed faces of bare metals, changing the metal"], "slab": "The slab was cut from the bulk crystal, with 4 atomic layers. The lowest 2 are held at the bulk's places. Here its cell has 64 Ta, 2 C, O and 6 H in all, on 1.23 nm², which makes 0.81 of the added species per nm².", "definition": "A binding energy is the energy that takes one electron out of that atom's core shell, with the other electrons relaxed and the nuclei held, as in the main line of an X-ray photoelectron spectrum (XPS). It counts from the Fermi level. For a shift from a gas, the clean face's work function is added. A shift is this line less the other, so that a positive one is a higher binding energy. Its initial-state part is the change in the depth of the shell's Kohn–Sham level without a hole, and its final-state part is the rest, which is negative where the hole is better screened. Satellites, multiplets and vibrations are left out.", "method": "Plane-wave PAW DFT in VASP 6.6.1, in r²SCAN, RPBE and PBEsol, all on that one structure, with a cutoff of 450 eV, real-space projectors, Gaussian smearing of 0.15 eV, a shifted 3×3 mesh, and the Coulomb kernel cut off across the vacuum. The PAW files are Ta_pv, C, O and H. Each energy is the difference of two self-consistent total energies, with and without the hole (ΔSCF). The hole is spherical and has no spin, and the rest of the core is frozen. The runs have no spin. The electron goes to the Fermi level. Our own classical correction, for a charge and its mirror image with the calculated dipole, takes out the repulsion of the hole's periodic images. Charges are Bader's, from critic2, and count the hole's own. They're only a rough guide to a shift, since a hole makes its atom's basin swell, and the border between two atoms of one element moves easily. So a species' gain of Bader electrons overstates what the hole draws from the slab, most of all where its atom is bonded to the surface. A bond here is a distance within about 0.4 Å of the sum of two covalent radii.", "scale": "The calculation gives only differences, so each functional is made to match one measured line of each element, which no shift depends on: O 1s at 539.9 eV in H2O gas (as given by Ozaki et al., 2016); C 1s at 290.84 eV in CH4 gas (as given by Wang and Chong, 2025); Ta 4f7/2 at 21.6 eV from the Fermi level in tantalum (as given by the X-Ray Data Booklet).", "known_errors": "Our lab check was on faces of metals, clean and with atoms or small molecules. r²SCAN missed 19 measured shifts of the substrate's own top atoms by 0.07 eV on average, or 20% of their mean size (RPBE by 0.06 eV and PBEsol by 0.06 eV), and by 0.1 at most, and had the right sign in 15 of the 15 of 0.2 eV or more. It missed 34 binding energies by 0.20 eV on average, or 0.05% (RPBE by 0.26 eV and PBEsol by 0.27 eV), and by 0.7 at most. In a change of those from one species or surface to another it missed by 0.29 eV, or 23% of the changes' mean size. That met our own marks. On the molecules by which we chose the PAW files, r²SCAN's shifts differed on average from those of all-electron PySCF, whose whole core relaxes, by 0.03 eV for O (2%; 8 molecules; 0.05 eV in the final-state part alone), 0.05 eV for C (1%; 10 molecules; 0.03 eV in the final-state part alone) and 0.19 eV for Ta (6%; 3 molecules; 0.07 eV in the final-state part alone). In tests on Al, Cu or Ru, a line moved by 0.02 eV on average and 0.07 at most with the holes twice as far apart, at the same coverage (6 holes, in PBEsol); by 0.01 eV on average and 0.02 at most with a finer k-mesh (6 holes, in PBEsol); by 0.04 eV on average and 0.14 at most with a cutoff of 600 eV and exact projectors (6 holes, in r²SCAN). At the top of a tall species the holes' distance moved one by 0.11 eV. No thicker slab of a metal was tested. No shift of a surface species from a free molecule was checked against measurements, and such a one also has the error of the face's vacuum level. The lines are for this coverage, and include the field of the species in the other cells. In three PBEsol tests outside metals, a quarter of the coverage moved a line by 0.14 to 0.37 eV, or 14 to 27% of the species' change to the vacuum level. A line also depends on its structure: bonds 0.02 Å shorter moved one molecule's Hf 4f by 0.22 eV.", "substrate": {"about": "Its own lines are of a hole in a supercell of 64 atoms of the bulk crystal, at the slab's calculated lattice. The scales' crystals have lattices of their own, so even a pure metal's line can differ a little from the one that sets its scale.", "binding_energy_eV": {"Ta 4f7/2": {"r²SCAN": 21.57, "RPBE": 21.57, "PBEsol": 21.57}}, "clean_face's_work_function_eV": {"r²SCAN": 4.89, "RPBE": 4.66, "PBEsol": 4.88}, "work_function_with_the_species_in_r²SCAN_eV": 4.24}, "lines": [{"line": "O 1s", "atom": "O1", "which_is": "O in C2H5O, bonded to C, and to 3 Ta of the surface", "atoms_like_it_with_itself": 1, "bond_lengths_ang": {"C": [1.47], "surface Ta": [2.17, 2.2, 2.22]}, "height_over_the_clean_face's_outermost_heavy_atom_ang": 1.3, "binding_energy_eV": {"r²SCAN": 532.29, "RPBE": 532.32, "PBEsol": 532.48}, "shifts": [{"from": "free EtOH's O bonded to H and C", "eV": {"r²SCAN": -1.58, "RPBE": -1.75, "PBEsol": -1.47}, "initial-state_part_in_r²SCAN_eV": 2.64, "final-state_part_in_r²SCAN_eV": -4.22}], "in_r²SCAN": {"bader_charge_without_and_with_the_hole_e": [-1.27, -0.8], "species'_gain_of_bader_electrons_with_the_hole": 0.42, "correction_for_the_hole's_images_already_included_eV": -0.01}}, {"line": "C 1s", "atom": "C2", "which_is": "C in C2H5O, bonded to 2 H, O and C", "atoms_like_it_with_itself": 1, "bond_lengths_ang": {"H": [1.09, 1.09], "O": [1.47], "C": [1.5]}, "height_over_the_clean_face's_outermost_heavy_atom_ang": 2.8, "binding_energy_eV": {"r²SCAN": 286.35, "RPBE": 286.3, "PBEsol": 286.27}, "shifts": [{"from": "free EtOH's C bonded to 2 H, O and C", "eV": {"r²SCAN": -1.11, "RPBE": -1.31, "PBEsol": -1.2}, "initial-state_part_in_r²SCAN_eV": 1.66, "final-state_part_in_r²SCAN_eV": -2.77}], "in_r²SCAN": {"bader_charge_without_and_with_the_hole_e": [0.37, -0.68], "species'_gain_of_bader_electrons_with_the_hole": 0.45, "correction_for_the_hole's_images_already_included_eV": -0.03}}, {"line": "C 1s", "atom": "C3", "which_is": "C in C2H5O, bonded to 3 H and C", "atoms_like_it_with_itself": 1, "bond_lengths_ang": {"H": [1.09, 1.09, 1.09], "C": [1.5]}, "height_over_the_clean_face's_outermost_heavy_atom_ang": 3.5, "binding_energy_eV": {"r²SCAN": 284.95, "RPBE": 285.0, "PBEsol": 284.91}, "shifts": [{"from": "free EtOH's C bonded to 3 H and C", "eV": {"r²SCAN": -0.9, "RPBE": -1.06, "PBEsol": -0.97}, "initial-state_part_in_r²SCAN_eV": 1.35, "final-state_part_in_r²SCAN_eV": -2.25}], "in_r²SCAN": {"bader_charge_without_and_with_the_hole_e": [-0.04, -1.16], "species'_gain_of_bader_electrons_with_the_hole": 0.32, "correction_for_the_hole's_images_already_included_eV": -0.08}}, {"line": "Ta 4f7/2", "atom": "Ta4", "which_is": "surface Ta bonded to H and 10 Ta, and to O of the species", "atoms_like_it_with_itself": 1, "bond_lengths_ang": {"H": [2.01], "Ta": "2.79 to 3.29", "species O": [2.2]}, "height_over_the_clean_face's_outermost_heavy_atom_ang": 0.0, "binding_energy_eV": {"r²SCAN": 22.23, "RPBE": 22.19, "PBEsol": 22.19}, "shifts": [{"from": "the substrate's own line", "eV": {"r²SCAN": 0.66, "RPBE": 0.62, "PBEsol": 0.62}, "initial-state_part_in_r²SCAN_eV": 0.73, "final-state_part_in_r²SCAN_eV": -0.07}], "in_r²SCAN": {"bader_charge_without_and_with_the_hole_e": [0.39, -0.3], "correction_for_the_hole's_images_already_included_eV": 0.0}}, {"line": "Ta 4f7/2", "atom": "Ta5", "which_is": "surface Ta bonded to H and 10 Ta", "atoms_like_it_with_itself": 2, "bond_lengths_ang": {"H": [2.04], "Ta": "2.78 to 3.33"}, "height_over_the_clean_face's_outermost_heavy_atom_ang": 0.0, "binding_energy_eV": {"r²SCAN": 22.03, "RPBE": 22.0, "PBEsol": 22.0}, "shifts": [{"from": "the substrate's own line", "eV": {"r²SCAN": 0.47, "RPBE": 0.44, "PBEsol": 0.44}, "initial-state_part_in_r²SCAN_eV": 0.58, "final-state_part_in_r²SCAN_eV": -0.11}], "in_r²SCAN": {"bader_charge_without_and_with_the_hole_e": [0.06, -0.63], "correction_for_the_hole's_images_already_included_eV": 0.0}}, {"line": "Ta 4f7/2", "atom": "Ta6", "which_is": "surface Ta bonded to 10 Ta, and to O of the species", "atoms_like_it_with_itself": 2, "bond_lengths_ang": {"Ta": "2.79 to 3.31", "species O": [2.22]}, "height_over_the_clean_face's_outermost_heavy_atom_ang": 0.0, "binding_energy_eV": {"r²SCAN": 22.05, "RPBE": 22.02, "PBEsol": 22.03}, "shifts": [{"from": "the substrate's own line", "eV": {"r²SCAN": 0.49, "RPBE": 0.46, "PBEsol": 0.46}, "initial-state_part_in_r²SCAN_eV": 0.59, "final-state_part_in_r²SCAN_eV": -0.1}], "in_r²SCAN": {"bader_charge_without_and_with_the_hole_e": [0.16, -0.53], "range_of_the_like_atoms'_initial-state_shifts_from_this_one_eV": [0.0, 0.18], "correction_for_the_hole's_images_already_included_eV": 0.0}}], "agreement_of_the_functionals": {"shifts_whose_sign_they_agree_on": 6, "shifts_whose_sign_they_disagree_on": 0, "their_mean_span": "0.12 eV, or 14% of the shifts' mean size"}, "clean_face's_top_atoms'_binding_energies_in_r²SCAN_eV": ["Ta bonded to 10 Ta, 0.0 Å deep: 21.91", "Ta bonded to 14 Ta, 2.2 Å deep: 21.58"], "structure": {"about": "In Å, with z along the outward normal. The atoms with lines are numbered, and the rest of the species and the slab's nearest atoms follow.", "cell_ang": [[11.41, 0.0, 0.0], [-3.803, 10.757, 0.0], [0.0, 0.0, 22.0]], "atoms": ["O1 0.00 0.00 0.00", "C2 0.01 -0.14 1.46", "C3 -0.23 1.18 2.13", "Ta4 -0.45 -1.72 -1.30", "Ta5 -3.25 6.36 -1.30", "Ta6 -1.48 1.00 -1.32", "H -1.19 1.61 1.84", "H 0.56 1.90 1.87", "H -0.22 1.04 3.22", "H 0.98 -0.57 1.72", "H -0.78 -0.86 1.70", "H 0.97 -2.68 -0.26", "Ta 1.46 0.96 -1.28", "Ta -2.32 7.66 -3.57", "Ta -2.34 -0.39 -3.58", "Ta 0.52 -0.40 -3.55", "Ta -0.44 2.29 -3.58", "Ta -4.27 0.98 -1.32", "Ta -2.37 3.66 -1.33", "Ta -1.37 -3.09 -3.59", "Ta -4.22 4.98 -3.58", "Ta -3.31 -1.72 -1.35", "Ta -6.11 6.34 -1.35", "Ta -0.35 6.27 -1.34", "Ta 2.52 -1.83 -1.34", "Ta -3.29 2.30 -3.58", "Ta -1.37 4.98 -3.57", "Ta 0.52 3.62 -1.37", "Ta -5.19 3.66 -1.34"]}, "run_times": ["the ground state of a slab in VASP, in PBEsol and then RPBE and then r²SCAN (73 atoms): 1,555 s on 16 vCPUs (AMD EPYC).", "a core hole of a slab in VASP, in PBEsol and then RPBE and then r²SCAN, 6 runs (73 atoms): 1,818 to 3,509 s each on 16 vCPUs (AMD EPYC)."]}